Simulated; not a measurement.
{"formula": "TiCrSi", "space_group": "Pnma", "property": "altermagnetism and spin splitting", "method": {"name": "r²SCAN", "program": "dft", "known_error": "Its classing of a given order agreed with a second analysis for all 137 antiferromagnets in our tests, so it is as sure as the calculated order and structure."}, "notes": ["In the calculated order, spins are opposed in all of the Cr–Cr pairs at 2.56 Å and in none at 3.40 Å. The real crystal's pattern can be another.", "The remaining notes are on the crystal's structure and ground state.", "r²SCAN puts the magnetic metals Cr, Fe and Co too low in energy beside many of their compounds, so one that has been made can seem unstable, most of all where that element is among its competing phases.", "r²SCAN can give a metal moments that are too large, or that the real one lacks, and can choose the wrong order."], "values": {"is_altermagnet": false, "largest_spin_moment_within_a_sphere_μB": 2.14}, "structure": {"cell": {"a": 6.469, "b": 3.402, "c": 7.705}, "sites": [["Ti", "4c", 0.0397, 0.25, 0.1681], ["Cr", "4c", 0.1295, 0.25, 0.5604], ["Si", "4c", 0.2546, 0.25, 0.8609]], "relaxed_in": "r²SCAN", "starting_structure": "a calculated one from the Open Quantum Materials Database"}, "ground_state": {"method": "r²SCAN", "program": "dft", "energy_above_hull_meV_per_atom": 10, "magnetic_order": "antiferromagnetic"}, "notes_on_the_results": {"notes": ["It isn't an altermagnet, since an inversion takes one spin's atoms to the other's, which makes the two spins' bands the same at every k-point. None of the orders that were searched is one."]}}